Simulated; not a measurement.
{"formula": "Fr2PuSe3", "space_group": "C2/m", "property": "relaxed structure and formation energy", "method": {"name": "r²SCAN+rVV10", "program": "dft", "known_error": "On compounds of Pa to Cm in our tests, with or without rVV10, it missed over 50 measured formation enthalpies by 0.07 to 0.08 eV per atom and 147 volumes by 2.2% on average."}, "notes": ["DFT took every step of the relaxation. No distortion of lower symmetry was looked for, except any that an order of spins or orbitals brings, so the crystal may be unstable against one.", "The values with spin–orbit coupling rest on a further run, with no atom moved and the spins started along c. All the others leave it out. With Pa to Cm we haven't tested the coupling's effect on the formation energy against measurement, and it can differ much between functionals and between programs.", "The hull is built from a list of measured and predicted phases of these elements, in the same method. Most of those were relaxed by a learned potential and then loosely by DFT, which in a few left the potential's cell as it was.", "The density takes Pu's mass number as 244.", "A label such as Fr1 counts that element's sites, in the structure's order.", "Our list of phases has no other structure of this formula, so none was compared.", "Nearly all the compounds of Fr from which the hull is built are copies of like elements' compounds, so a missing competing phase is likelier than usual.", "A partly filled 5f shell has several states in r²SCAN, and a calculation can end in one that is up to 0.1 eV per atom above the lowest, with another gap and another ranking of the magnetic orders.", "The moments on plutonium are the spins alone, without the orbital moment, which opposes the spin and is usually as large or larger. The real moments on plutonium, and their order, may be quite different, or they may vanish. With five 5f electrons plutonium's real moment is about 1 μB at most, and with six it is zero, so a larger spin here doesn't mean a larger real moment.", "Francium and plutonium have no stable isotopes, so this crystal is radioactive.", "r²SCAN+rVV10 can choose the wrong magnetic order, or give one to a crystal that really has none."], "caution": "Some of these results are doubtful; see the notes after them.", "values": {"formation_energy_eV_per_atom": -1.505, "energy_above_hull_meV_per_atom": 51, "band_gap_eV": 0.36, "gap_is_direct": false, "least_direct_gap_eV": 0.42, "density_g_per_cm3": 6.86, "volume_Å3_per_atom": 37.38, "magnetic_order": "ferromagnetic", "kind_of_order_is_decided_in_this_method": false, "net_moment_μB_per_formula_unit": 4.0, "formation_energy_with_spin_orbit_eV_per_atom": -1.519, "band_gap_with_spin_orbit_eV": 0.32, "dimensions_of_bonding": 3, "is_polar": false, "nearest_neighbours_Å": {"Pu–Se": 2.87, "Fr–Se": 3.43}, "neighbours": {"Fr1": "6 Se (2 at 3.43 and 4 at 3.90 Å, the nearest two 180° apart)", "Fr2": "6 Se (2 at 3.47 and 4 at 3.54 Å) [FrSe₆ octahedron, angles 79 to 101°]", "Fr3": "6 Se (2 at 3.48, 2 at 3.77 and 2 at 3.96 Å) and 1 Fr at 3.96 Å", "Pu": "6 Se (4 at 2.87 and 2 at 2.89 Å) [PuSe₆ octahedron, angles 74 to 103°]", "Se1": "2 Pu at 2.87 Å (106° apart) and 4 Fr (1 at 3.43, 1 at 3.47 and 2 at 3.77 Å)", "Se2": "2 Pu at 2.87 and 2.89 Å (103° apart) and 4 Fr at 3.48 to 3.96 Å"}, "lowest_mixture_of_other_formulas": [{"formula": "FrPuSe2", "space_group": "P6_3/mmc", "share_of_atoms": 0.667, "formation_energy_eV_per_atom": -1.785, "structure_is_by_analogy": true}, {"formula": "Fr2Se2", "space_group": "Pbam", "share_of_atoms": 0.333, "formation_energy_eV_per_atom": -1.098, "structure_is_by_analogy": true}], "energy_above_that_mixture_meV_per_atom": 51}, "structure": {"cell": {"a": 7.818, "b": 13.629, "c": 8.839, "beta": 107.73}, "sites": [["Fr", "2a", 0, 0, 0], ["Fr", "2d", 0, 0.5, 0.5], ["Fr", "4g", 0, 0.3546, 0], ["Pu", "4h", 0, 0.1682, 0.5], ["Se", "4i", 0.1638, 0, 0.6818], ["Se", "8j", 0.2345, 0.201, 0.3075]], "relaxed_in": "r²SCAN+rVV10", "before_relaxation": {"source": "a guess, made by putting other elements into a known structure and scaling its cell", "space_group": "C2/m", "cell": {"a": 8.223, "b": 14.232, "c": 8.947, "beta": 108.33}, "sites": [["Fr", "2a", 0, 0, 0], ["Fr", "2d", 0, 0.5, 0.5], ["Fr", "4g", 0, 0.3468, 0], ["Pu", "4h", 0, 0.1676, 0.5], ["Se", "4i", 0.1853, 0, 0.6963], ["Se", "8j", 0.2393, 0.1918, 0.3005]]}}, "notes_on_the_results": {"notes": ["Through its 6 Se, Pu shares edges with 3 Pu. That count leaves out Fr.", "The formation energy is relative to bcc Fr (a calculated form, as the solid has never been made), distorted δ-Pu (not its usual form, antiferromagnetic in r²SCAN+rVV10, unlike the real metal) and trigonal Se.", "The magnetic order is undecided, since the states that were compared may fill their orbitals differently.", "The band gap is indirect, from the zone-boundary point k = (0.5, 0.5, −0.5) to the zone-boundary point k = (0, 0, 0.5). Both edges of the gap belong to the majority spin. The least direct gap within one spin lies at the zone-boundary point k = (0, 0, 0.5). r²SCAN puts the filled 5f levels of plutonium too high and the empty ones too low, so the real gap may be much wider than r²SCAN's. Here k is in the reciprocal axes of the conventional cell.", "Spin–orbit coupling changes the gap by at most a third, and on average narrows the direct gaps by under a third of the least one, so the bands are taken not to be inverted by it.", "A run with spin–orbit coupling can settle in several states, so it was started both afresh and from the saved density of a run without the coupling. The start from the density gives the values with the coupling, since it ended 144 meV per Pu atom below the fresh start, which had no gap, or one under 0.05 eV. The run without the coupling on the same k-mesh was started from the saved density too, since a fresh one doesn't reliably find the ground state. These starts can't rule out a still lower state. Each run that read the density was on the DFT code, and its time includes a repeat of the run that saved it."]}, "run_times": {"relaxation_and_ground_state": ["r²SCAN+rVV10 single point, 4 runs (12 atoms, spin-polarised): from 1.7 min (30 k-points, light settings) to 4.1 min (3×3×3 k-mesh) on 4 vCPUs (Intel Xeon), summing to 12 min.", "r²SCAN+rVV10 single point, 11 runs (spin-polarised): from 47 s (12 atoms, 36 k-points, light settings) to 2.8 min (12 atoms, 42 k-points, light settings) on 16 vCPUs (Intel Xeon), summing to 19 min.", "r²SCAN+rVV10 single point (24 atoms, 60 k-points, spin-polarised): 30 min on 32 vCPUs (AMD EPYC).", "r²SCAN+rVV10 relaxation, 2 runs (12 atoms, spin-polarised): 5.3 min (36 k-points, 9 steps) and 6.7 min (100 k-points, 4 steps) on 16 vCPUs (Intel Xeon).", "r²SCAN+rVV10 relaxation, 2 runs (24 atoms, spin-polarised): 33 min (60 k-points, 2 steps) and 1.7 h (24 k-points, 10 steps) on 32 vCPUs (Intel Xeon).", "r²SCAN+rVV10 relaxation, with its SCF unconverged, 2 runs (24 atoms, spin-polarised): 11 min (24 k-points) and 25 min (60 k-points) on 16 vCPUs (Intel Xeon).", "r²SCAN+rVV10 single point with band energies, 3 runs (12 atoms, spin-polarised): from 5.2 min (100 k-points, bands at 47 k-points) to 8.0 min (100 k-points, bands at 119 k-points) on 16 vCPUs (Intel Xeon), summing to 20 min.", "r²SCAN+rVV10 single point with band energies, 2 runs (12 atoms, bands at 13 k-points, spin-polarised): 15 min (96 k-points) and 20 min (30 k-points) on 4 vCPUs (Intel Xeon).", "r²SCAN+rVV10+SOC single point with band energies, 4 runs (12 atoms, 30 k-points): from 5.2 min (bands at 13 k-points) to 66 min (with a search for the band edges over many further k-points) on 16 vCPUs (Intel Xeon), summing to 2.7 h.", "Together these used 157 vCPU-hours."]}}